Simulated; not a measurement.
{"formula": "Ce2SmY3N6", "space_group": "C2/m", "property": "relaxed structure and formation energy", "method": {"name": "r²SCAN", "program": "our DFT code", "known_error": "On compounds of trivalent lanthanides with 4f in the core in our tests, it missed measured volumes by 1.5% and five formation enthalpies by 0.1 eV per atom on average. Its competing phases and elements may have used any of our builds. Put on one zero, their energies agreed within 0.13 meV per atom in nine of ten, but about one magnetic run in fifty ended in another state."}, "notes": ["A learned potential took the relaxation's first steps, and DFT finished it. No distortion of lower symmetry was looked for, except any that an order of spins or orbitals brings, so the crystal may be unstable against one.", "The hull is built from a list of measured and predicted phases of these elements, in the same method. Most of those were relaxed by a learned potential and then loosely by DFT, which in a few left the potential's cell as it was.", "The states at the Fermi level are averaged over about 0.1 eV.", "A label such as Y1 counts that element's sites, in the structure's order.", "Our list of phases has no other structure of this formula, so none was compared.", "Sm is calculated as trivalent, with its 4f electrons held in the core, so their moment and levels are left out. Its PAW file is pslibrary's, regenerated with an added f projector that was set by agreement with VASP.", "Holding 4f in the core leaves false steps in formation energy from one lanthanide to the next. The energy above the hull mostly cancels these steps. r²SCAN leaves the 4f electron of trivalent Ce at the Fermi level, which can make an insulator a metal. A partly filled 4f shell has several states in r²SCAN, and a calculation can end in one that is up to 0.1 eV per atom above the lowest. A frozen 4f shell overstates the lanthanides' contraction.", "r²SCAN can give a metal moments that are too large, or that the real one lacks, and can choose the wrong order.", "The moment on Ce is the spin alone, without the orbital moment, which opposes the spin and is usually larger."], "caution": "Some of these results are doubtful; see the notes after them.", "values": {"formation_energy_eV_per_atom": -1.83, "energy_above_hull_meV_per_atom": 11, "band_gap_eV": 0.0, "states_at_fermi_level_per_eV_per_atom": 0.34, "unenhanced_sommerfeld_coefficient_mJ_per_K2_per_mol_of_atoms": 0.81, "density_g_per_cm3": 7.0, "volume_Å3_per_atom": 15.45, "magnetic_order_without_the_4f_moments_of_Sm": "antiferromagnetic", "kind_of_order_is_decided_in_this_method": false, "net_moment_without_the_4f_moments_of_Sm_μB_per_formula_unit": 0.0, "dimensions_of_bonding": 3, "is_polar": false, "nearest_neighbours_Å": {"Y–N": 2.45, "Ce–N": 2.5, "Sm–N": 2.52}, "neighbours": {"Ce": "6 N (4 at 2.50 and 2 at 2.51 Å), 3 Ce at 3.52 Å, 3 Sm at 3.52 Å and 6 Y at 3.53 Å [CeN₆ octahedron]", "Sm": "6 N (4 at 2.52 and 2 at 2.53 Å), 6 Ce at 3.52 Å and 6 Y (4 at 3.52 and 2 at 3.53 Å) [SmN₆ octahedron]", "Y1": "6 N (2 at 2.45 and 4 at 2.49 Å), 6 Y at 3.52 Å, 2 Sm at 3.53 Å and 4 Ce at 3.53 Å [YN₆ octahedron]", "Y2": "6 N (2 at 2.46, 2 at 2.48 and 2 at 2.49 Å), 6 Y at 3.52 Å, 2 Sm at 3.52 Å and 4 Ce at 3.53 Å [YN₆ octahedron]", "N1": "3 Y (1 at 2.45 and 2 at 2.48 Å), 2 Ce at 2.51 Å and 1 Sm at 2.53 Å", "N2": "3 Y (1 at 2.46 and 2 at 2.49 Å), 2 Ce at 2.50 Å and 1 Sm at 2.52 Å"}, "lowest_mixture_of_other_formulas": [{"formula": "YN", "space_group": "Fm-3m", "share_of_atoms": 0.5, "formation_energy_eV_per_atom": -1.959, "structure_is_from": "the Materials Project"}, {"formula": "CeSmN2", "space_group": "R-3m", "share_of_atoms": 0.333, "formation_energy_eV_per_atom": -1.733, "structure_is_by_analogy": true}, {"formula": "CeN", "space_group": "Fm-3m", "share_of_atoms": 0.167, "formation_energy_eV_per_atom": -1.7, "structure_is_from": "the Materials Project"}], "energy_above_that_mixture_meV_per_atom": 11}, "structure": {"cell": {"a": 6.097, "b": 10.561, "c": 6.109, "beta": 109.43}, "sites": [["Ce", "4g", 0, 0.3332, 0], ["Sm", "2a", 0, 0, 0], ["Y", "2d", 0, 0.5, 0.5], ["Y", "4h", 0, 0.1666, 0.5], ["N", "4i", 0.2511, 0, 0.7436], ["N", "8j", 0.2468, 0.3316, 0.7458]], "relaxed_in": "r²SCAN", "before_relaxation": {"source": "a calculated one from the Alexandria database", "space_group": "C2/m", "cell": {"a": 6.105, "b": 10.577, "c": 6.102, "beta": 109.47}, "sites": [["Ce", "4g", 0, 0.3332, 0], ["Sm", "2a", 0, 0, 0], ["Y", "2d", 0, 0.5, 0.5], ["Y", "4h", 0, 0.1666, 0.5], ["N", "4i", 0.2553, 0, 0.7472], ["N", "8j", 0.2466, 0.33, 0.7496]]}}, "notes_on_the_results": {"notes": ["Through its 6 N, Ce shares edges with 3 Ce, 3 Sm and 6 Y, and corners with 6 Y. Through its 6 N, Sm shares edges with 6 Ce and 6 Y, and corners with 6 Y. Through its 6 N, each Y shares edges with 4 Ce, 2 Sm and 6 Y, and corners with 4 Ce and 2 Sm.", "The formation energy is relative to fcc Ce, rhombohedral Sm, hcp Y (ferromagnetic in r²SCAN, unlike the real metal; the moments lower that metal by about 40 meV per Y atom) and N₂ molecules.", "The magnetic order is undecided, since the lowest states are too close to rank with confidence."]}, "run_times": {"relaxation_and_ground_state": ["The learned potential PET-OMat, first guess at the structure, which DFT may not use (12 atoms): 17 s on 4 vCPUs (AMD EPYC).", "Our DFT code, r²SCAN single point, 2 runs (12 atoms): 21 s (60 k-points, spin-polarised) and 22 s (192 k-points, light settings) on 4 vCPUs (Intel Xeon).", "Our DFT code, r²SCAN single point, 16 runs (spin-polarised): from 9 s (12 atoms, 192 k-points, light settings) to 74 s (24 atoms, 96 k-points, light settings) on 16 vCPUs, summing to 8.5 min.", "Our DFT code, r²SCAN relaxation (12 atoms, 6×6×6 k-mesh, spin-polarised, 6 steps): 35 s on 16 vCPUs (Intel Xeon).", "Our DFT code, r²SCAN single point with band energies (24 atoms, 256 k-points, bands at 192 k-points, spin-polarised): 1.9 min on 16 vCPUs (Intel Xeon).", "Together these used 3.0 vCPU-hours."]}}